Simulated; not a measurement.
{"formula": "Sr2ZnWO6", "space_group": "I4/m", "property": "electric field gradients and quadrupole couplings", "method": {"name": "r²SCAN", "program": "dft", "known_error": "In our tests on 74 crystals, 83 quadrupole couplings of various elements lay typically 10% from the measured ones, and within 25% four times in five, though small ones can be far off."}, "notes": ["The gradients are for atoms at rest. Vzz is the tensor's principal value of largest size. A coupling is the size of eQVzz/h, for the isotope's tabulated quadrupole moment Q (Stone, IAEA, INDC(NDS)-0833, 2021). A site's number counts its element's sites in the structure's order.", "Spin–orbit coupling is left out, which can move the gradients at and beside W. In our tests it moved some heavy elements' by next to nothing, and Bi's in Bi₂Se₃ by over half.", "We haven't compared a gradient at W with measurement, so the known error doesn't cover it.", "The remaining notes are on the crystal's structure and ground state.", "In a wide-gap oxide of Ti, V, Nb, Ta, Mo or W, the gap in r²SCAN is typically 0 to 15% below the measured edge of absorption, by our tests."], "values": {"sites": {"Sr": {"Vzz_1e21_V_per_m2": -4.55, "asymmetry": 0.0, "isotope": "87Sr", "quadrupole_coupling_size_MHz": 33.5, "highest_NQR_line_MHz": 5.59}, "Zn": {"Vzz_1e21_V_per_m2": 0.64, "asymmetry": 0.0, "Vzz_axis": "along c (towards a neighbouring O)", "isotope": "67Zn", "quadrupole_coupling_size_MHz": 1.87, "highest_NQR_line_MHz": 0.562}, "W": {"Vzz_1e21_V_per_m2": 2.62, "asymmetry": 0.0}, "O1": {"Vzz_1e21_V_per_m2": 2.24, "asymmetry": 0.0, "isotope": "17O", "quadrupole_coupling_size_MHz": 1.39, "highest_NQR_line_MHz": 0.416}, "O2": {"Vzz_1e21_V_per_m2": 2.54, "asymmetry": 0.21, "isotope": "17O", "quadrupole_coupling_size_MHz": 1.57, "highest_NQR_line_MHz": 0.466}}}, "structure": {"cell": {"a": 5.575, "c": 8.031}, "sites": [["Sr", "4d", 0, 0.5, 0.25], ["Zn", "2a", 0, 0, 0], ["W", "2b", 0, 0, 0.5], ["O", "4e", 0, 0, 0.2608], ["O", "8h", 0.2187, 0.3024, 0]], "relaxed_in": "r²SCAN", "starting_structure": "a calculated one from the Materials Project"}, "ground_state": {"method": "r²SCAN", "program": "dft", "energy_above_hull_meV_per_atom": 0, "magnetic_order": "none"}, "run_times": {"this_property": ["r²SCAN single point with electric field gradients (10 atoms, 300 k-points): 8 s on 4 vCPUs (Intel Xeon)."]}}